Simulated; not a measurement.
{"formula": "PdIn3", "space_group": "Pnma", "property": "relaxed structure and formation energy", "method": {"name": "r²SCAN", "program": "dft", "known_error": "On alloys and other crystals with few anions or none in our tests, it missed measured formation enthalpies by 0.05 eV per atom and volumes by 1.5% on average. Its competing phases and elements may have used any of our builds. Put on one zero, their energies agreed within 0.13 meV per atom in nine of ten, but about one magnetic run in fifty ended in another state."}, "notes": ["A learned potential took the relaxation's first steps, and DFT finished it. No distortion of lower symmetry was looked for, except any that an order of spins or orbitals brings, so the crystal may be unstable against one.", "The hull is built from a list of measured and predicted phases of these elements, in the same method. Most of those were relaxed by a learned potential and then loosely by DFT, which in a few left the potential's cell as it was.", "In our tests the cohesive energies of 22 transition metals missed by 0.4 eV per atom on average, and a compound carries its elements' errors in proportion.", "The states at the Fermi level are averaged over about 0.1 eV.", "A label such as In1 counts that element's sites, in the structure's order.", "The formation energy is relative to fcc Pd (ferromagnetic in r²SCAN, unlike the real metal; the moments lower that metal by about 10 meV per Pd atom) and tetragonal In."], "structure": {"cell": {"a": 7.337, "b": 8.482, "c": 5.552}, "sites": [["Pd", "4c", 0.1283, 0.25, 0.0609], ["In", "4c", 0.5048, 0.25, 0.9171], ["In", "8d", 0.1746, 0.5483, 0.8575]], "relaxed_in": "r²SCAN", "before_relaxation": {"source": "a guess, made by putting other elements into a known structure and scaling its cell", "space_group": "Pnma", "cell": {"a": 7.66, "b": 8.53, "c": 5.572}, "sites": [["Pd", "4c", 0.1289, 0.25, 0.0557], ["In", "4c", 0.4896, 0.25, 0.9157], ["In", "8d", 0.1713, 0.5561, 0.8638]]}}, "values": {"formation_energy_eV_per_atom": -0.334, "energy_above_hull_meV_per_atom": 47, "cohesive_energy_eV_per_atom": 3.16, "band_gap_eV": 0.0, "states_at_fermi_level_per_eV_per_atom": 0.3, "unenhanced_sommerfeld_coefficient_mJ_per_K2_per_mol_of_atoms": 0.72, "density_g_per_cm3": 8.67, "volume_Å3_per_atom": 21.6, "magnetic_order": "none", "dimensions_of_bonding": 3, "is_polar": false, "nearest_neighbours_Å": {"Pd–In": 2.78}, "neighbours": {"Pd": "9 In at 2.78 to 3.04 Å", "In1": "3 Pd (1 at 2.80, 1 at 2.88 and 1 at 3.04 Å) and 8 In at 3.17 to 3.52 Å", "In2": "3 Pd (1 at 2.78, 1 at 2.79 and 1 at 2.84 Å) and 8 In at 3.10 to 3.52 Å"}, "lowest_mixture_of_other_formulas": [{"formula": "Pd3In7", "space_group": "Im-3m", "share_of_atoms": 0.833, "formation_energy_eV_per_atom": -0.458, "structure_is_from": "the Materials Project"}, {"formula": "In", "share_of_atoms": 0.167}], "energy_above_that_mixture_meV_per_atom": 47}, "notes_on_the_results": {"notes": ["Another structure of this formula, one from Alexandria in space group Cmcm, lies 1 meV per atom below the crystal, which counts as a tie, and has nearly the same volume.", "No moments survive from a start with parallel spins."]}, "run_times": {"relaxation_and_ground_state": ["The learned potential PET-MAD, first guess at the structure, which DFT may not use (16 atoms): 14 s on 4 vCPUs (AMD EPYC).", "r²SCAN single point, 2 runs (16 atoms): 23 s (24 k-points, spin-polarised) and 23 s (120 k-points, light settings) on 4 vCPUs (Intel Xeon).", "r²SCAN single point, 2 runs (16 atoms): 13 s (120 k-points, spin-polarised, light settings) and 17 s (280 k-points) on 16 vCPUs (Intel Xeon).", "r²SCAN relaxation, 2 runs (16 atoms): 26 s (120 k-points, 7 steps) and 29 s (280 k-points, 5 steps) on 16 vCPUs (Intel Xeon).", "r²SCAN single point with band energies (16 atoms, 144 k-points, bands at 142 k-points): 26 s on 16 vCPUs (Intel Xeon).", "Together these used 34 vCPU-minutes."]}}